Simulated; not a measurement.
{"formula": "SbAsO3", "space_group": "P2_1/c", "property": "point defect", "of": {"defect": "As on Sb's site"}, "method": {"name": "HSE06 supercell at one k-point, with the atoms held where r²SCAN+rVV10 left them after a search in PBEsol, and corrected for its size", "program": "VASP 6.6.1, with our DFT code for the band gap and the permittivities, and pydefect 0.10.1 for the correction", "known_error": "This sort of defect wasn't checked systematically, but donors' levels deeper than 0.1 eV were 0.3 eV from measured ones on average, and anion vacancies' 0.5 eV."}, "notes": ["Charges from +2 to −2 were calculated, in a supercell of 80 atoms whose images lie 10.2 Å apart. There, at one mean-value k-point, away from Γ, VASP relaxed 16 defect structures with PBEsol, and then, with r²SCAN+rVV10, the best at each charge that the defect held. A relaxation stops, often at its first step in the second functional, once it is predicted to gain under 4 meV more in the first or 8 meV in the second, and that gain is counted. One that runs out of steps may have up to 50 meV left. The size correction (after Kumagai and Oba) uses a static permittivity of 7.3 to 11.3 by axis.", "An electron that might trap itself beside it wasn't sought.", "The remaining notes are on the crystal's structure and ground state.", "The gap in r²SCAN+rVV10 is typically 20 to 30% too narrow, by our tests."], "caution": "Some of these results are doubtful; see the notes after them.", "structure": {"cell": {"a": 4.553, "b": 13, "c": 6.735, "beta": 127.26}, "sites": [["Sb", "4e", 0.1846, 0.1444, 0.1772], ["As", "4e", 0.2801, 0.094, 0.7442], ["O", "4e", 0.0162, 0.5935, 0.6658], ["O", "4e", 0.1369, 0.2102, 0.5687], ["O", "4e", 0.3452, 0.6396, 0.4526]], "relaxed_in": "r²SCAN+rVV10", "starting_structure": "a measured one from the Crystallography Open Database"}, "values": {"stable_charges": null, "transition_levels": null}, "ground_state": {"method": "r²SCAN+rVV10", "program": "our DFT code", "energy_above_hull_meV_per_atom": 0, "magnetic_order": "none"}, "notes_on_the_results": {"notes": ["VASP then ran HSE06 on four of the defect's structures and on the perfect cell, with the atoms held. Those are the states that were stable in r²SCAN or might become so, and the hybrid hasn't tested any other charge. The valence-band top is the perfect cell's highest level, moved by r²SCAN's step from its k-point to the true top, and the gap of 4.5 eV is HSE06's by our DFT code. These values leave out spin–orbit coupling, which narrows the ground state's gap by 0.03 eV.", "Its levels in HSE06 aren't settled, since the study in r²SCAN, with self-interaction taken out, traps a hole on it, and the hybrid binds it less than that study does, and by under 0.6 eV if at all, on a structure from that study.", "Counting from the valence-band top, the study from r²SCAN+rVV10's energies, in the same gap, has (+1/0) at 0.49 eV; (0/−2) at 3.90 eV. That study's energy at a charge of +1 isn't plain r²SCAN's, whose self-interaction tends to spread a carrier. The trapped hole's energy is taken from its orbital, as calculated in the same structure without that carrier. Not all of that study's levels are settled.", "These further numbers aren't settled. By HSE06's own states, at +1, 0, −1 and −2, (+1/0) lies 0.19 eV above the valence-band top, and (0/−2) lies 0.50 eV below the conduction-band bottom."]}, "run_times": {"this_property": ["Our DFT code, r²SCAN single point (20 atoms, 30 k-points): 13 s on 4 vCPUs (AMD EPYC).", "Our DFT code, r²SCAN single point (20 atoms, 112 k-points): 9 s on 16 vCPUs (AMD EPYC).", "Our DFT code, r²SCAN single point with band energies, 2 runs (20 atoms, 30 k-points): 9 s (bands at 48 k-points) and 10 s (bands at 83 k-points) on 16 vCPUs (AMD EPYC).", "Our DFT code, r²SCAN single point with band energies, 2 runs (20 atoms): 17 s (30 k-points, bands at 20 k-points) and 18 s (72 k-points, bands at 4 k-points) on 4 vCPUs (AMD EPYC).", "Our DFT code, HSE06 single point with band energies (20 atoms, 16 k-points, bands at 3 k-points): 73 s on 16 vCPUs (AMD EPYC).", "Our DFT code, r²SCAN DFPT Γ-point phonons, permittivity and Born charges with their ground state (20 atoms, 30 k-points, further k-points of its own for the field's response): 62 s on 16 vCPUs (AMD EPYC).", "pydefect, finite-size charge corrections, 25 runs: 2 to 5 s each on 4 vCPUs (AMD EPYC), summing to 63 s.", "Its runs, timed or not, include those on the perfect crystal, and the semilocal search for the defect's structures."]}}